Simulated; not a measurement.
{"title": "First ligand exchange, on α-cristobalite SiO₂(101) with 4.9 single silanols per nm²: GeCl₄ binds at O–H and loses Cl as HCl, helped by one NMe₃ from the gas, which leaves bound to the hydrogen halide", "sort": "first ligand exchange", "process": "Steps of this sort occur in a precursor's half-cycle of atomic layer deposition. These molecules and this surface are one of many combinations that were calculated for comparison, and need not be a working process.", "equation": "O–H* + GeCl₄ + NMe₃ → O–GeCl₃* + NMe₃·HCl", "notation": "A star marks what is bound to the surface. Energies from the gas include the helping molecule's own adsorption.", "surface": "α-cristobalite SiO₂(101) with 4.9 single silanols per nm²", "molecules": ["GeCl₄, germanium tetrachloride", "NMe₃, trimethylamine"], "series": [{"series": "on α-cristobalite SiO₂(101) with 4.9 single silanols per nm²: MCl₄ binds at O–H and loses Cl as HCl, helped by one NMe₃ from the gas, which leaves bound to the hydrogen halide", "what_changes": "the central atom M", "here": "Ge"}, {"series": "on α-cristobalite SiO₂(101) with 4.9 single silanols per nm²: GeCl₄ binds at O–H and loses Cl as HCl, with or without a helper, whose own adsorption counts in energies from the gas", "what_changes": "the helping molecule", "here": "one NMe₃ from the gas, which leaves bound to the hydrogen halide"}], "method": {"slab": "The slab was cut from the bulk crystal, with two sheets of tetrahedra. Its lowest layers are held at the bulk's places, and their cut bonds are capped with H. Its top was annealed with the learned potential PET-MAD-S 1.6, and r²SCAN+rVV10 then chose among several forms. The cell has r²SCAN+rVV10's own lattice constants. For this record DFT relaxed all but the 40 held atoms of the slab's 112 (Si₃₂H₁₆O₆₄), in a periodic cell of 12.86 by 12.86 Å at 99° (1.63 nm²) that is 25 Å high. Any DFT that went into making the slab beforehand, as for its lattice constants, was done in our DFT code, another plane-wave PAW code.", "dft": "Plane-wave PAW DFT in VASP 6.6.1, with a cutoff of 500 eV, the Γ point alone, Gaussian smearing of 0.01 eV and a dipole correction. Each gas is one molecule in a box, at the same cutoff. The PAW datasets are VASP's C_GW_new, Cl_h, Ge_d, H_GW, N_GW_new, O_GW_new and Si, whose projectors are applied in real space on slabs. Structures were converged on r²SCAN+rVV10's own forces, to 0.03 eV/Å unless a doubt says otherwise, by our optimiser, in which a learned potential only chooses the next point. Each energy is then a single point from a fresh start, with its total moment held at a whole number. Where a closed shell on a slab had orbitals that polarise easily, or a narrow gap, a start with opposed moments was tried too, and a triplet if that won, if the gap was narrow or, in r²SCAN+rVV10, if one atom had filled and empty levels close together. A molecule with a small gap was tried at other total moments. Other methods began from r²SCAN+rVV10's moments, and on a slab kept an open shell's total. The lowest state is given, and that search can miss a lower one. The values in HSE06-D3(BJ), rev-vdW-DF2 and RPBE are such single points on r²SCAN+rVV10's structures, and not those methods' own minima or saddles. RPBE has no dispersion term, so can put a state that dispersion binds, as it does a large adsorbed molecule, far too high. Short launches in RPBE start each run, seed its spins, and print the charges of r²SCAN+rVV10's orbitals, which they then hold still. Their energies and forces, of which VASP can warn, aren't used.", "search": "Paths were searched with the potential PET-MAD (PET-MAD-S 1.6, learned from r²SCAN without spin), with D3(BJ) added. From 4 choices of reacting atoms it relaxed 224 poses with the bonds half made, tried to climb from 32 of them to saddles, and drove the bonds from 20 other starts, and found 13 paths, repeats included. A second learned potential made 154 further searches for saddles and relaxed 200 poses of the adsorbed gas. 8 of the lowest paths were then tried in DFT. The record gives one that runs downhill from the gas if there is one, and otherwise the lowest, preferring those without side reactions. Each saddle has a negative curvature in DFT, and was followed down on both sides. A lower path, or another reaction altogether, may exist. Any barrier between the gas and the path's start wasn't searched for in DFT.", "clusters": "A value “on a cluster” is the slab's in HSE06-D3(BJ), plus the named method's less HSE06-D3(BJ)'s on C3H13Cl4GeNOSi, which is cut from each structure around the reacting atoms, with H on its 3 cut bonds. A gas is its own cluster. Those runs are PySCF's, all-electron and scalar-relativistic (X2C), with density fitting and no counterpoise correction. The functionals are in x2c-TZVPPall with added diffuse functions, and the VV10 and rVV10 terms are evaluated on densities that were converged without them. Whatever the cluster leaves out, such as most of a molecule's binding by dispersion, stays the hybrid's. As a test of the cut, the change from r²SCAN+rVV10 to HSE06-D3(BJ) in the barrier differs by 0.04 eV between cluster and slab, or 7% of that value. In six other cases, ωB97M-V's values on a cluster lay a mean 0.07 eV (6%) from its values on the whole slab in our DFT code, mostly binding more, and 0.19 eV (25%) for one adsorption.", "zero_point_terms": "They are harmonic, from the vibrations of 12 atoms at and around the reacting bonds, with all the others held. Each is for r²SCAN+rVV10's own states, and needn't suit a method whose value is between others. None is given for a value whose free molecule isn't wholly among those atoms. DFT's are from central differences of 0.03 Å, which soften the turning of an X–H, so that a free H₂'s or HF's reads up to about 200i cm⁻¹. "}, "known_errors": ["This sort of step missed our check against measurements. Against 4 measured apparent activation energies, of silanes with silica's OH and of water with Al–CH₃, with zero-point terms added, r²SCAN+rVV10 was off by 0.27 eV on average (31% of their mean size), and too low in 2. On the same structures the error was 0.26 eV (30%) in HSE06-D3(BJ), 0.28 eV (33%) in rev-vdW-DF2, 0.48 eV (56%) in RPBE. Of 5 differences over 0.3 eV between those cases, r²SCAN+rVV10 had the right sign in 3, and was off by 0.45 eV (55%) on average. One reference was measured in supercritical CO₂, and one is our slope through two measured rates. No barrier of a metal precursor, or on a nitride, was checked. As a rough test of energies, one molecule's ligand exchanges in r²SCAN+rVV10 released this share of a whole cycle's measured heat, which includes the film's condensation: 72% for Al₂O₃. These checks, and any counts of repeated searches, are from calculations in our DFT code, another code. On our DFT code's structures for 81 cases, VASP's barriers and energies differed from that code's by a mean 0.016 eV in r²SCAN+rVV10 (1.4% of their mean size), by 0.009 eV or less in HSE06-D3(BJ) and RPBE (under 1%), and by 0.031 eV in rev-vdW-DF2 (3%). In the 38 quickest of 64 cases that were repeated whole, r²SCAN+rVV10's values differed by a median 0.013 eV (1%). But three of those searches ended with another path or site, and had values up to fourfold, or 1.5 eV, apart.", "In 97 random steps of this kind, searched with one potential, a second search with twice the tries found a path more than 0.1 eV lower, or one with no barrier, in 16, where barriers averaged 0.9 eV. Three slower ones hadn't ended, and neither search can find a mechanism that wasn't among its routes.", "In our DFT code, a finer k-mesh moved barriers and reaction energies by under 0.01 eV on average (under 1%), and by 0.17 eV at most.", "Energies are electronic ones, extrapolated to no smearing, with no zero-point, thermal or entropy terms and no spin–orbit coupling. They hold for this slab and coverage, and the slab's size wasn't varied for this case."], "reacting_bonds": {"site_and_mechanism": "at an OH bonded to one Si, with that group's own hydrogen, with NMe₃ taking the proton", "bonds_to_form": ["Ge113–O105"], "bonds_to_break": ["O105–H109", "Ge113–Cl115"], "pairs_that_the_search_drew_together": ["H109–N119", "H109–Cl115"]}, "outcome": "Two saddles were found on the path. The path's largest rise is from intermediate 2 to the products apart.", "values": [{"quantity": "barrier", "definition": "The energy of saddle 1 less that of the adsorbed complex. It's the path's largest rise from a minimum to a later saddle. The path itself starts 0.34 eV above the latter, and no barrier between those two was calculated.", "eV": {"r²SCAN+rVV10": 0.6, "HSE06-D3(BJ)": 0.62, "rev-vdW-DF2": 0.6, "RPBE": 1.0, "ωB97M-V on a cluster": 0.55}, "agreement": "The slab's 3 methods with dispersion span 0.02 eV, or 3% of r²SCAN+rVV10's value.", "zero_point_term_to_add_eV": {"r²SCAN+rVV10": 0.03}}, {"quantity": "saddle's energy from the gas", "definition": "The energy of saddle 1 less that of the reactants apart. It's negative where the saddle lies below the gas's level.", "eV": {"r²SCAN+rVV10": -0.82, "HSE06-D3(BJ)": -0.84, "rev-vdW-DF2": -0.75, "RPBE": 0.99, "ωB97M-V on a cluster": -0.82}, "agreement": "The slab's 3 methods with dispersion agree on the sign, and span 0.09 eV, or 11% of r²SCAN+rVV10's value. RPBE, without dispersion, has the opposite sign to r²SCAN+rVV10."}, {"quantity": "reverse barrier", "definition": "The energy of saddle 1 less that of intermediate 2. It's the largest such rise on the way back from the path's end. In RPBE, another of the path's saddles or minima gives a larger value, which is the one given.", "eV": {"r²SCAN+rVV10": 1.05, "HSE06-D3(BJ)": 1.13, "rev-vdW-DF2": 0.95, "RPBE": 1.29, "ωB97M-V on a cluster": 1.19}, "agreement": "The slab's 3 methods with dispersion span 0.18 eV, or 17% of r²SCAN+rVV10's value.", "zero_point_term_to_add_eV": {"r²SCAN+rVV10": -0.09}}, {"quantity": "largest rise", "definition": "Each method's own largest rise from one state to a later one, between the reactants and the products, among the states that it calculated. In r²SCAN+rVV10 it's from intermediate 2 to the products apart.", "eV": {"r²SCAN+rVV10": 1.3, "HSE06-D3(BJ)": 1.34, "rev-vdW-DF2": 1.25, "RPBE": 1.0, "ωB97M-V on a cluster": 1.43}, "agreement": "The slab's 3 methods with dispersion span 0.09 eV, or 7% of r²SCAN+rVV10's value."}, {"quantity": "adsorption energy", "definition": "The energy of the adsorbed complex less that of the reactants apart. It's negative where the gas binds, before it reacts. Only places near the reacting sites were searched.", "eV": {"r²SCAN+rVV10": -1.42, "HSE06-D3(BJ)": -1.46, "rev-vdW-DF2": -1.35, "RPBE": -0.01, "ωB97M-V on a cluster": -1.36}, "agreement": "The slab's 3 methods with dispersion agree on the sign, and span 0.11 eV, or 8% of r²SCAN+rVV10's value."}, {"quantity": "reaction energy", "definition": "The energy of the products apart less that of the reactants apart. It's negative where the step releases energy. The surface after was relaxed from this path's end, and may not be in its lowest form.", "eV": {"r²SCAN+rVV10": -0.57, "HSE06-D3(BJ)": -0.63, "rev-vdW-DF2": -0.45, "RPBE": 0.0, "ωB97M-V on a cluster": -0.57}, "agreement": "The slab's 3 methods with dispersion agree on the sign, and span 0.18 eV, or 32% of r²SCAN+rVV10's value."}, {"quantity": "reaction energy to the lowest product found", "definition": "The same equation's energy, to the lowest product of a separate search over sites and conformers, which a learned potential proposed and DFT relaxed. No path to that product was calculated. This case's series take this value. Its route or site, before it relaxed: at an OH bonded to one Si, with that group's own hydrogen, with NMe₃ taking the proton. In it O98 is bonded to Si74 and Ge113; Ge113 is bonded to O98, Cl114, Cl117 and Cl116.", "eV": {"r²SCAN+rVV10": -0.78, "HSE06-D3(BJ)": -0.82, "rev-vdW-DF2": -0.67, "RPBE": -0.02}, "agreement": "The slab's 3 methods with dispersion agree on the sign, and span 0.15 eV, or 19% of r²SCAN+rVV10's value."}, {"quantity": "reaction energy before anything leaves", "definition": "The energy of the path's end less that of the reactants apart.", "eV": {"r²SCAN+rVV10": -1.84, "HSE06-D3(BJ)": -1.93, "rev-vdW-DF2": -1.63, "RPBE": -0.3, "ωB97M-V on a cluster": -1.97}, "agreement": "The slab's 3 methods with dispersion agree on the sign, and span 0.30 eV, or 16% of r²SCAN+rVV10's value. RPBE, without dispersion, has the same sign as r²SCAN+rVV10."}, {"quantity": "desorption energy of what leaves", "definition": "The energy of the products apart less that of the path's end. It includes the surface's relaxation afterwards, and no barrier to it was searched for.", "eV": {"r²SCAN+rVV10": 1.27, "HSE06-D3(BJ)": 1.31, "rev-vdW-DF2": 1.18, "RPBE": 0.3, "ωB97M-V on a cluster": 1.39}, "agreement": "The slab's 3 methods with dispersion agree on the sign, and span 0.13 eV, or 10% of r²SCAN+rVV10's value. RPBE, without dispersion, has the same sign as r²SCAN+rVV10."}], "rate_constants": {"about": "log₁₀ of rates in s⁻¹ over one saddle at one site, by harmonic transition-state theory. Each takes its method's energies, and r²SCAN+rVV10's quantum vibrations of the atoms that the zero-point terms cover, with those under 50 cm⁻¹ raised to that. The spread is that of the methods with dispersion. It isn't the whole error, since tunnelling, other paths, anharmonic motion and the other atoms' entropy are left out. None is given where a barrier is too low for the theory, or from a molecule that the method binds by under 3kT. They haven't been checked against measurements, and aren't rates of growth or etching.", "tables": [{"of": "From the adsorbed complex over saddle 1. The molecule can desorb instead, so this doesn't rank gases by how readily they react. The products lie above this saddle, so the whole step can be far slower.", "rates": [{"celsius": 100, "log10_per_second": {"r²SCAN+rVV10": 3.2, "HSE06-D3(BJ)": 2.9, "rev-vdW-DF2": 3.2, "RPBE": null, "ωB97M-V on a cluster": 3.9}, "spread_in_decades": 1.0}, {"celsius": 200, "log10_per_second": {"r²SCAN+rVV10": 5.0, "HSE06-D3(BJ)": 4.8, "rev-vdW-DF2": 5.0, "RPBE": null, "ωB97M-V on a cluster": 5.6}, "spread_in_decades": 0.8}, {"celsius": 300, "log10_per_second": {"r²SCAN+rVV10": 6.2, "HSE06-D3(BJ)": 6.0, "rev-vdW-DF2": 6.1, "RPBE": null, "ωB97M-V on a cluster": 6.6}, "spread_in_decades": 0.6}, {"celsius": 400, "log10_per_second": {"r²SCAN+rVV10": 7.0, "HSE06-D3(BJ)": 6.8, "rev-vdW-DF2": 6.9, "RPBE": null, "ωB97M-V on a cluster": 7.4}, "spread_in_decades": 0.6}]}, {"of": "Backwards from intermediate 2 over saddle 1. The molecule can desorb instead, so this doesn't rank gases by how readily they react. In RPBE another saddle or minimum gives a larger rise, so there the step is probably slower.", "rates": [{"celsius": 100, "log10_per_second": {"r²SCAN+rVV10": -0.7, "HSE06-D3(BJ)": -1.8, "rev-vdW-DF2": 0.6, "RPBE": -3.4, "ωB97M-V on a cluster": -2.6}, "spread_in_decades": 3.2}, {"celsius": 200, "log10_per_second": {"r²SCAN+rVV10": 2.1, "HSE06-D3(BJ)": 1.2, "rev-vdW-DF2": 3.1, "RPBE": -0.1, "ωB97M-V on a cluster": 0.6}, "spread_in_decades": 2.5}, {"celsius": 300, "log10_per_second": {"r²SCAN+rVV10": 3.9, "HSE06-D3(BJ)": 3.2, "rev-vdW-DF2": 4.7, "RPBE": 2.1, "ωB97M-V on a cluster": 2.7}, "spread_in_decades": 2.0}, {"celsius": 400, "log10_per_second": {"r²SCAN+rVV10": 5.1, "HSE06-D3(BJ)": 4.5, "rev-vdW-DF2": 5.9, "RPBE": null, "ωB97M-V on a cluster": 4.1}, "spread_in_decades": 1.8}]}]}, "notes": ["Where two minima follow each other on the path, the saddle between them wasn't located. They can differ in conformation or in bonding.", "HSE06-D3(BJ)'s exact exchange is on VASP's coarser grid (PRECFOCK = Fast). "], "states": {"about": "All of these are r²SCAN+rVV10's, unless a key names another method. An atom's number is its place in the cell, and a bonded neighbour is any atom within about 1.3 times the sum of the covalent radii, which at a saddle can be a mere contact. Energies count from the surface before the step, with any arriving gas far away. An imaginary wavenumber is from DFT's curvature along a direction that the optimiser's model gave, so its size is roughly a lower limit. Stiff vibrations are the harmonic ones above 1300 cm⁻¹, of the atoms around the reacting bonds alone. A slab's gap and edges are those of the whole thin slab at its k-points, surface states and underside included, so they aren't the material's own. Where a molecule has no bound empty level, its LUMO is a state of its box. The dipole is the whole cell's, and is positive where its positive end is on top. Bader's charges are from VASP's smooth valence density, in basins that critic2 found, and in tests lay up to 0.23 e from those of our DFT code (about 6% of Si's, and 10% of H's). ", "in_order": [{"state": "the surface before the step", "is": "a minimum", "lengths_Å": {"O105–H109": 0.96}, "stiff_vibrations_per_cm": [3772], "bonded_neighbours_Å": {"O105": "H109 0.96, Si81 1.63", "H109": "O105 0.96"}, "bader_charges_e": {"O105": -1.47, "H109": 0.68}, "gap_eV": {"r²SCAN+rVV10": 6.71, "HSE06-D3(BJ)": 7.75}, "band_edges_from_the_vacuum_eV": {"r²SCAN+rVV10": {"highest_filled": -8.31, "lowest_empty": -1.6}, "HSE06-D3(BJ)": {"highest_filled": -9.19, "lowest_empty": -1.44}}, "dipole_e_Å": -0.1}, {"state": "the first arriving gas", "is": "a molecule of GeCl₄", "lengths_Å": {"Ge113–Cl115": 2.11}, "bonded_neighbours_Å": {"Ge113": "Cl117 2.11, Cl115 2.11, Cl116 2.12, Cl114 2.12", "Cl115": "Ge113 2.11"}, "bader_charges_e": {"Ge113": 1.94, "Cl115": -0.48}, "homo_lumo_gap_eV": {"r²SCAN+rVV10": 5.28, "HSE06-D3(BJ)": 6.34}}, {"state": "the second arriving gas", "is": "a molecule of C₃H₉N", "bonded_neighbours_Å": {"N119": "C121 1.45, C118 1.45, C120 1.45"}, "bader_charges_e": {"N119": -1.11}, "homo_lumo_gap_eV": {"r²SCAN+rVV10": 4.93, "HSE06-D3(BJ)": 5.36}}, {"state": "the adsorbed complex", "is": "a minimum off the path, the lowest that was found with the gas whole, which may lie at another site", "energy_eV": -1.42, "lengths_Å": {"Ge113–Cl115": 2.12, "N119–H109": 1.41, "N119–O105": 2.52}, "stiff_vibrations_per_cm": [1339, 1459, 1482], "bonded_neighbours_Å": {"O105": "H109 1.11, Si81 1.60", "H109": "O105 1.11", "Ge113": "Cl116 2.11, Cl117 2.12, Cl115 2.12, Cl114 2.13", "Cl115": "Ge113 2.12", "N119": "C121 1.46, C118 1.47, C120 1.47"}, "bader_charges_e": {"O105": -1.52, "H109": 0.62, "Ge113": 1.93, "Cl115": -0.48, "N119": -1.13, "sum over the atoms from the gas": 0.16}, "gap_eV": {"r²SCAN+rVV10": 3.45, "HSE06-D3(BJ)": 4.6}, "dipole_e_Å": 0.36}, {"state": "the path's start", "is": "a minimum", "energy_eV": -1.08, "lengths_Å": {"Ge113–O105": 3.85, "O105–H109": 1.02, "Ge113–Cl115": 2.1, "H109–N119": 1.63, "H109–Cl115": 4.01}}, {"state": "saddle 1", "is": "a saddle", "energy_eV": -0.82, "lengths_Å": {"Ge113–O105": 2.82, "O105–H109": 1.41, "Ge113–Cl115": 2.12, "H109–N119": 1.14, "H109–Cl115": 3.92}, "angles_deg": {"H109–O105–Ge113": 120, "Cl115–Ge113–O105": 74}, "stiff_vibrations_per_cm": [1412, 1540, 1849], "bonded_neighbours_Å": {"O105": "Si81 1.58", "H109": "N119 1.14", "Ge113": "Cl115 2.12, Cl116 2.14, Cl114 2.15, Cl117 2.18", "Cl115": "Ge113 2.12", "N119": "H109 1.14, C118 1.48, C120 1.48, C121 1.48"}, "bader_charges_e": {"O105": -1.51, "H109": 0.59, "Ge113": 1.93, "Cl115": -0.43, "N119": -1.16}, "gap_eV": {"r²SCAN+rVV10": 2.94, "HSE06-D3(BJ)": 4.17}, "dipole_e_Å": 0.55}, {"state": "intermediate 1", "is": "a minimum", "energy_eV": -1.56, "lengths_Å": {"Ge113–O105": 1.84, "O105–H109": 2.23, "Ge113–Cl115": 2.24, "H109–N119": 1.03, "H109–Cl115": 4.0}}, {"state": "intermediate 2", "is": "a minimum", "energy_eV": -1.87, "lengths_Å": {"Ge113–O105": 1.76, "O105–H109": 4.32, "Ge113–Cl115": 2.44, "H109–N119": 1.05, "H109–Cl115": 3.4}, "stiff_vibrations_per_cm": [1494, 1529, 2947], "bonded_neighbours_Å": {"O105": "Si81 1.61, Ge113 1.76", "H109": "N119 1.05", "Ge113": "O105 1.76, Cl117 2.14, Cl116 2.16, Cl114 2.32, Cl115 2.44", "Cl115": "Ge113 2.44", "N119": "H109 1.05, C118 1.49, C120 1.49, C121 1.49"}, "bader_charges_e": {"O105": -1.44, "H109": 0.56, "Ge113": 2.08, "Cl115": -0.65, "N119": -1.15}, "gap_eV": {"r²SCAN+rVV10": 4.26, "HSE06-D3(BJ)": 5.27}, "dipole_e_Å": 0.24}, {"state": "saddle 2", "is": "a saddle", "energy_eV": -1.77, "lengths_Å": {"Ge113–O105": 1.75, "O105–H109": 3.81, "Ge113–Cl115": 2.81, "H109–N119": 1.04, "H109–Cl115": 2.25}, "angles_deg": {"H109–O105–Ge113": 89, "Cl115–Ge113–O105": 78}, "stiff_vibrations_per_cm": [1391, 1464, 3112], "bonded_neighbours_Å": {"O105": "Si81 1.63, Ge113 1.75", "H109": "N119 1.04", "Ge113": "O105 1.75, Cl117 2.12, Cl116 2.14, Cl114 2.23", "Cl115": "none", "N119": "H109 1.04, C118 1.48, C120 1.49, C121 1.49"}, "bader_charges_e": {"O105": -1.41, "H109": 0.54, "Ge113": 2.09, "Cl115": -0.72, "N119": -1.16}, "gap_eV": {"r²SCAN+rVV10": 4.02, "HSE06-D3(BJ)": 5.02}, "dipole_e_Å": 0.5}, {"state": "the path's end", "is": "a minimum", "energy_eV": -1.84, "lengths_Å": {"Ge113–O105": 1.74, "O105–H109": 3.97, "Ge113–Cl115": 3.72, "H109–N119": 1.06, "H109–Cl115": 2.01}, "stiff_vibrations_per_cm": [1457, 1476, 2759], "bonded_neighbours_Å": {"O105": "Si81 1.64, Ge113 1.74", "H109": "N119 1.06", "Ge113": "O105 1.74, Cl117 2.10, Cl116 2.12, Cl114 2.17", "Cl115": "none", "N119": "H109 1.06, C118 1.48, C120 1.48, C121 1.49"}, "bader_charges_e": {"O105": -1.4, "H109": 0.54, "Ge113": 2.1, "Cl115": -0.76, "N119": -1.14}, "gap_eV": {"r²SCAN+rVV10": 3.56, "HSE06-D3(BJ)": 4.56}, "dipole_e_Å": 0.55}, {"state": "the surface after the step", "is": "a minimum", "lengths_Å": {"Ge113–O105": 1.73}, "bonded_neighbours_Å": {"O105": "Si81 1.63, Ge113 1.73", "Ge113": "O105 1.73, Cl116 2.10, Cl117 2.11, Cl114 2.15"}, "bader_charges_e": {"O105": -1.41, "Ge113": 2.1}, "gap_eV": {"r²SCAN+rVV10": 4.97, "HSE06-D3(BJ)": 6.29}, "band_edges_from_the_vacuum_eV": {"r²SCAN+rVV10": {"highest_filled": -8.02, "lowest_empty": -3.04}, "HSE06-D3(BJ)": {"highest_filled": -8.94, "lowest_empty": -2.65}}, "dipole_e_Å": 0.05}, {"state": "the leaving gas", "is": "a molecule of C₃H₁₀NCl", "lengths_Å": {"H109–N119": 1.2, "H109–Cl115": 1.62}, "stiff_vibrations_per_cm": [1321, 1423, 1425], "bonded_neighbours_Å": {"H109": "N119 1.20, Cl115 1.62", "Cl115": "H109 1.62", "N119": "H109 1.20, C121 1.47, C118 1.47, C120 1.47"}, "bader_charges_e": {"H109": 0.48, "Cl115": -0.73, "N119": -1.14}, "homo_lumo_gap_eV": {"r²SCAN+rVV10": 5.28, "HSE06-D3(BJ)": 5.56}}]}, "structures": {"about": "Positions in Å of the reacting groups and the atoms that hold them, with the vacuum along +z. The slab is periodic in its plane, so two bonded atoms may be printed a cell apart. The minima and saddles are r²SCAN+rVV10's.", "the path's start": "Si81 5.06 12.19 12.85; O105 4.99 11.63 14.34; H109 4.34 11.00 14.81; Ge113 6.64 14.44 16.40; Cl114 4.99 14.98 15.19; Cl115 7.80 12.84 15.67; Cl116 5.93 13.97 18.34; Cl117 7.89 16.17 16.51; C118 2.93 11.31 16.75; N119 3.63 10.23 16.06; C120 4.82 9.84 16.81; C121 2.75 9.09 15.84; H122 3.58 12.17 16.84; H123 2.04 11.58 16.18; H124 2.61 11.00 17.76; H125 4.55 9.47 17.82; H126 5.49 10.69 16.91; H127 5.33 9.04 16.28; H128 1.87 9.41 15.27; H129 2.41 8.66 16.80; H130 3.28 8.32 15.28", "saddle 1": "Si81 5.05 12.20 12.94; O105 4.93 11.76 14.45; H109 4.16 10.81 15.16; Ge113 6.43 13.70 15.83; Cl114 4.79 14.80 14.98; Cl115 7.82 12.20 15.28; Cl116 5.77 13.20 17.81; Cl117 7.78 15.39 16.10; C118 2.87 11.17 16.77; N119 3.69 10.21 16.01; C120 4.84 9.72 16.80; C121 2.85 9.07 15.56; H122 3.49 12.03 17.03; H123 2.04 11.49 16.14; H124 2.49 10.70 17.68; H125 4.48 9.24 17.71; H126 5.48 10.57 17.05; H127 5.39 9.01 16.19; H128 2.01 9.46 14.98; H129 2.48 8.54 16.44; H130 3.46 8.41 14.95", "saddle 2": "Si81 5.13 12.24 12.78; O105 4.94 11.60 14.26; H109 4.40 8.23 15.97; Ge113 5.44 12.28 15.79; Cl114 4.70 14.36 15.48; Cl115 6.20 9.58 16.08; Cl116 4.22 11.84 17.49; Cl117 7.49 12.66 16.13; C118 3.52 8.08 17.80; N119 3.46 7.96 16.32; C120 3.15 6.57 15.90; C121 2.50 8.93 15.73; H122 4.24 7.35 18.18; H123 3.85 9.08 18.05; H124 2.53 7.88 18.21; H125 2.19 6.28 16.32; H126 3.94 5.91 16.25; H127 3.10 6.54 14.81; H128 2.76 9.93 16.07; H129 1.49 8.67 16.05; H130 2.59 8.88 14.65", "the path's end": "Si81 5.15 12.24 12.78; O105 4.96 11.71 14.32; H109 4.42 8.26 16.20; Ge113 5.45 12.63 15.71; Cl114 4.77 14.67 15.40; Cl115 6.28 9.04 16.16; Cl116 4.38 11.98 17.43; Cl117 7.52 12.66 16.04; C118 3.32 8.21 17.92; N119 3.41 8.04 16.45; C120 3.09 6.65 16.04; C121 2.56 9.02 15.73; H122 3.99 7.50 18.40; H123 3.64 9.22 18.16; H124 2.29 8.05 18.24; H125 2.06 6.42 16.33; H126 3.79 5.97 16.53; H127 3.20 6.57 14.96; H128 2.85 10.02 16.03; H129 1.51 8.83 15.97; H130 2.74 8.91 14.66"}, "run_times": ["search for the step's paths with the learned potential PET-MAD and D3(BJ) (130 atoms): 11,373 s on 16 vCPUs (AMD EPYC).", "first guesses at the step's saddles with the learned potential PET-MAD and D3(BJ) (130 atoms): 660 s on 16 vCPUs (AMD EPYC).", "searches for saddles and their ends with a learned potential, and not DFT, 3 runs (130 atoms): 40 to 403 s each on one shared H100.", "relaxations with a learned potential, and not DFT, 2 runs (115 to 130 atoms): 29 to 39 s each on one shared H100.", "checks of the proposed structures with the learned potential PET-MAD and D3(BJ), 2 runs (130 atoms): 59 to 266 s each on 8 vCPUs (Intel Xeon).", "search for the lowest product with the learned potential PET-MAD and D3(BJ) (130 atoms): 531 s on 16 vCPUs (AMD EPYC).", "single points of a molecule or a capped cluster in HSE06-D3(BJ), ωB97M-V, r²SCAN+rVV10, in a triple-zeta basis, in PySCF, 5 runs (5 to 15 atoms): 25 to 72 s each on 8 vCPUs (AMD EPYC, Intel Xeon).", "single points of a molecule or a capped cluster in HSE06-D3(BJ), ωB97M-V, r²SCAN+rVV10, in a triple-zeta basis, in PySCF, 5 runs (24 atoms): 158 to 244 s each on 16 vCPUs (AMD EPYC, Intel Xeon)."]}